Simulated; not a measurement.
{"formula": "K2Sb4O11", "space_group": "C2/m", "property": "electric field gradients and quadrupole couplings", "method": {"name": "r²SCAN", "program": "dft", "known_error": "In our tests on 74 crystals, 83 quadrupole couplings of various elements lay typically 10% from the measured ones, and within 25% four times in five, though small ones can be far off."}, "notes": ["The gradients are for atoms at rest. Vzz is the tensor's principal value of largest size. A coupling is the size of eQVzz/h, for the isotope's tabulated quadrupole moment Q (Stone, IAEA, INDC(NDS)-0833, 2021). A site's number counts its element's sites in the structure's order.", "Spin–orbit coupling is left out, which can move the gradients at and beside Sb. In our tests it moved some heavy elements' by next to nothing, and Bi's in Bi₂Se₃ by over half.", "The remaining notes are on the crystal's structure and ground state.", "The gap in r²SCAN is typically 20 to 30% too narrow, by our tests."], "caution": "Some of these results are doubtful; see the notes after them.", "structure": {"cell": {"a": 19.522, "b": 7.572, "c": 7.194, "beta": 94.77}, "sites": [["K", "4i", 0.0132, 0, 0.2623], ["K", "4i", 0.2424, 0, 0.0042], ["Sb", "4i", 0.4244, 0, 0.3842], ["Sb", "4i", 0.4282, 0, 0.9033], ["Sb", "8j", 0.1746, 0.2424, 0.4343], ["O", "4g", 0, 0.3282, 0], ["O", "4i", 0.1615, 0, 0.3534], ["O", "4i", 0.3331, 0, 0.4922], ["O", "4i", 0.3821, 0, 0.1346], ["O", "4i", 0.4765, 0, 0.6557], ["O", "8j", 0.0877, 0.2446, 0.5671], ["O", "8j", 0.1297, 0.3037, 0.1878], ["O", "8j", 0.2355, 0.2116, 0.6674]], "relaxed_in": "r²SCAN", "starting_structure": "a calculated one from the Materials Project"}, "values": {"sites": {"K1": {"Vzz_1e21_V_per_m2": 1.92, "asymmetry": 0.09, "isotope": "39K", "quadrupole_coupling_size_MHz": 2.79, "highest_NQR_line_MHz": 1.4}, "K2": {"Vzz_1e21_V_per_m2": -1.95, "asymmetry": 0.71, "isotope": "39K", "quadrupole_coupling_size_MHz": 2.85, "highest_NQR_line_MHz": 1.54}, "Sb1": {"Vzz_1e21_V_per_m2": -7.89, "asymmetry": 0.39, "Vzz_axis": "along b", "isotope": "121Sb", "quadrupole_coupling_size_MHz": 104, "highest_NQR_line_MHz": 30.2}, "Sb2": {"Vzz_1e21_V_per_m2": 11.5, "asymmetry": 0.32, "Vzz_axis": "towards a neighbouring O", "isotope": "121Sb", "quadrupole_coupling_size_MHz": 151, "highest_NQR_line_MHz": 44.4}, "Sb3": {"Vzz_1e21_V_per_m2": 6.82, "asymmetry": 0.8, "Vzz_axis": "towards a neighbouring O", "isotope": "121Sb", "quadrupole_coupling_size_MHz": 89.5, "highest_NQR_line_MHz": 24.4}, "O1": {"Vzz_1e21_V_per_m2": -9.11, "asymmetry": 0.74, "isotope": "17O", "quadrupole_coupling_size_MHz": 5.64, "highest_NQR_line_MHz": 1.56}, "O2": {"Vzz_1e21_V_per_m2": 12.4, "asymmetry": 0.31, "isotope": "17O", "quadrupole_coupling_size_MHz": 7.69, "highest_NQR_line_MHz": 2.26}, "O3": {"Vzz_1e21_V_per_m2": -9.21, "asymmetry": 0.32, "isotope": "17O", "quadrupole_coupling_size_MHz": 5.7, "highest_NQR_line_MHz": 1.68}, "O4": {"Vzz_1e21_V_per_m2": 11.7, "asymmetry": 0.79, "isotope": "17O", "quadrupole_coupling_size_MHz": 7.22, "highest_NQR_line_MHz": 1.98}, "O5": {"Vzz_1e21_V_per_m2": -11.8, "asymmetry": 0.47, "isotope": "17O", "quadrupole_coupling_size_MHz": 7.3, "highest_NQR_line_MHz": 2.11}, "O6": {"Vzz_1e21_V_per_m2": -10.7, "asymmetry": 0.94, "isotope": "17O", "quadrupole_coupling_size_MHz": 6.65, "highest_NQR_line_MHz": 1.78}, "O7": {"Vzz_1e21_V_per_m2": 12.0, "asymmetry": 0.52, "isotope": "17O", "quadrupole_coupling_size_MHz": 7.45, "highest_NQR_line_MHz": 2.13}, "O8": {"Vzz_1e21_V_per_m2": -9.82, "asymmetry": 0.86, "isotope": "17O", "quadrupole_coupling_size_MHz": 6.08, "highest_NQR_line_MHz": 1.64}}}, "ground_state": {"method": "r²SCAN", "program": "dft", "energy_above_hull_meV_per_atom": 0, "magnetic_order": "none"}, "notes_on_the_results": {"notes": ["By Löwdin's projections, Sb1's p orbital along the axis of Vzz holds 0.59 electrons, and the two across it 0.58 each on average; Sb2's p orbital along the axis of Vzz holds 0.59 electrons, and the two across it 0.59 each on average; Sb3's p orbital along the axis of Vzz holds 0.58 electrons, and the two across it 0.59 each on average. These counts move charge from anions to cations, so they compare only between sites with like neighbours, and to about 0.03 electron. In our tests an imbalance of under 0.2 electron followed the gradient poorly.", "Where the asymmetry is near 1, Vzz's sign and axis say little."]}, "run_times": {"this_property": ["r²SCAN single point with electric field gradients (34 atoms, 80 k-points): 16 s on 16 vCPUs (AMD EPYC).", "r²SCAN single point (34 atoms, 80 k-points): 31 s on 16 vCPUs (AMD EPYC).", "Together these used 13 vCPU-minutes."]}}